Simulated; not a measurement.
{"formula": "Ni14RhGe", "space_group": "Amm2", "property": "electric field gradients and quadrupole couplings", "method": {"name": "r²SCAN", "program": "our DFT code", "known_error": "In our tests on 74 crystals, none a known magnet or with a U, 83 quadrupole couplings lay typically 10% from the measured ones, but small ones can be far off, and in four salts with nearly degenerate d orbitals Fe's Mössbauer splittings were mostly 1.6 to 3 times too large."}, "notes": ["The gradients are for atoms at rest. Vzz is the tensor's principal value of largest size. A coupling is the size of eQVzz/h, for the isotope's tabulated quadrupole moment Q (Stone, IAEA, INDC(NDS)-0833, 2021). A site's number counts its element's sites in the structure's order.", "The gradients are those of the magnetic state, whose order, uneven filling of the orbitals or slight distortion can give a site a gradient or an asymmetry that the structure's symmetry forbids. Where it makes a site's atoms differ, the largest is given. An NQR line leaves out the hyperfine field of that order, which would split it.", "The remaining notes are on the crystal's structure and ground state.", "r²SCAN can give a metal moments that are too large, or that the real one lacks, and can choose the wrong order."], "caution": "Some of these results are doubtful; see the notes after them.", "structure": {"cell": {"a": 8.157, "b": 4.959, "c": 8.673}, "sites": [["Ni", "2a", 0, 0, 0], ["Ni", "2a", 0, 0, 0.4996], ["Ni", "4c", 0.2438, 0, 0.664], ["Ni", "4c", 0.2482, 0, 0.1655], ["Ni", "4d", 0, 0.2495, 0.2491], ["Ni", "4e", 0.5, 0.2486, 0.5792], ["Ni", "8f", 0.244, 0.2487, 0.4165], ["Rh", "2b", 0.5, 0, 0.828], ["Ge", "2b", 0.5, 0, 0.3296]], "relaxed_in": "r²SCAN", "starting_structure": "a calculated one from the Alexandria database"}, "values": {"sites": {"Ni1": {"Vzz_1e21_V_per_m2": 2.63, "asymmetry": 0.04, "isotope": "61Ni", "quadrupole_coupling_size_MHz": 10.3, "highest_NQR_line_MHz": 5.15}, "Ni2": {"Vzz_1e21_V_per_m2": -1.57, "asymmetry": 0.53, "isotope": "61Ni", "quadrupole_coupling_size_MHz": 6.13, "highest_NQR_line_MHz": 3.21}, "Ni3": {"Vzz_1e21_V_per_m2": -1.62, "asymmetry": 0.91, "isotope": "61Ni", "quadrupole_coupling_size_MHz": 6.34, "highest_NQR_line_MHz": 3.58}, "Ni4": {"Vzz_1e21_V_per_m2": 1.46, "asymmetry": 0.05, "isotope": "61Ni", "quadrupole_coupling_size_MHz": 5.73, "highest_NQR_line_MHz": 2.87}, "Ni5": {"Vzz_1e21_V_per_m2": 0.27, "asymmetry": 0.49, "isotope": "61Ni", "quadrupole_coupling_size_MHz": 1.07, "highest_NQR_line_MHz": 0.559}, "Ni6": {"Vzz_1e21_V_per_m2": -1.64, "asymmetry": 0.31, "isotope": "61Ni", "quadrupole_coupling_size_MHz": 6.42, "highest_NQR_line_MHz": 3.26}, "Ni7": {"Vzz_1e21_V_per_m2": -1.23, "asymmetry": 0.53, "isotope": "61Ni", "quadrupole_coupling_size_MHz": 4.83, "highest_NQR_line_MHz": 2.53}, "Rh": {"Vzz_1e21_V_per_m2": -1.99, "asymmetry": 0.51}, "Ge": {"Vzz_1e21_V_per_m2": -4.74, "asymmetry": 0.1, "Vzz_axis": "along b (towards a neighbouring Rh)", "isotope": "73Ge", "quadrupole_coupling_size_MHz": 22.5, "highest_NQR_line_MHz": 3.74}}}, "ground_state": {"method": "r²SCAN", "program": "our DFT code", "energy_above_hull_meV_per_atom": 52, "magnetic_order": "ferromagnetic"}, "notes_on_the_results": {"notes": ["By Löwdin's projections, Ge's p orbital along the axis of Vzz holds 1.07 electrons, and the two across it 1.08 each on average. These counts move charge from anions to cations, so they compare only between sites with like neighbours, and to about 0.03 electron. In our tests an imbalance of under 0.2 electron followed the gradient poorly.", "The gradient at Ni1, Ni2, Ni3, Ni4, Ni5, Ni6 and Ni7 is less sure than the known error says. In our repeats of gradients over 0.3 × 10²¹ V/m² that passed our other checks, our DFT code's and VASP's sizes differed by over a quarter at 17 of 48 sites of Ni and 12 of 44 of Ir, against 4% of all others.", "At Ni1, Ni2, Ni3, Ni4, Ni5, Ni6, Ni7 and Rh, a coarser mesh of k-points may change the gradient by up to a quarter, or by 0.04 × 10²¹ V/m² where it is small.", "Where the asymmetry is near 1, Vzz's sign and axis say little."]}, "run_times": {"this_property": ["Our DFT code, r²SCAN single point with electric field gradients, 2 runs (16 atoms, spin-polarised): 85 s (480 k-points) and 8.5 min (1,080 k-points) on 16 vCPUs.", "Our DFT code, r²SCAN single point (16 atoms, 1,296 k-points, spin-polarised): 11 min on 16 vCPUs (Intel Xeon).", "Together these used 5.5 vCPU-hours."]}}